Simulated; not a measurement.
{"material": "amorphous SiO₂/largely crystalline HfO₂ with an oxide layer of 75% Nb and 25% Ac", "family": "dipole layers between amorphous silica and largely crystalline hafnia", "design": {"dopant": "Ac", "codopant": "Nb", "share": 75}, "added_cations_1e14_per_cm2": {"Ac": 1.81, "Nb": 5.44}, "method": "Learned potentials made this structure. NEP89 quenched the two films, and PET-MAD relaxed them, and then, with every mass set to 25 u, melted the middle of the stack at 5000 K, held it at 3200 K for 4.5 ps, cooled it to 1400 K in 9 ps and then to 100 K, and relaxed it. r²SCAN at 500 eV (PAW, Γ point, dipole correction) then relaxed it for up to 12 steps, towards 0.12 eV/Å. Atoms tagged 0 stayed where the potentials put them, and those tagged 2 moved as one body. The undoped stacks' and crystalline oxides' values were calculated beforehand in the DFT code, with the same PAW files. A threshold shift is the vacuum step of a blank, which is the same stack with a layer of HfO₂, less this stack's.", "check_against_measurements": "This method missed its check: for six elements, differences between mean shifts were 0.32 V off, where 0.25 was allowed and predicting no change gives 0.44. That supports a large change's direction, and not its size. The other quantities are unchecked. No measured shift was compared for Ac. No measured shift was compared for Nb.", "limits": "There is no silicon channel, gate metal or fixed charge, and the layer was put at the interface by hand. The potentials have no explicit long-range electrostatics. PET-MAD's energies favour large dipoles more than r²SCAN's do, so it probably exaggerates differences between layers. The slab's free faces can set its gap. The melt's height is fixed by an assumed volume for each oxide, which the added thickness mostly repeats.", "note": "This is one small glass. Its step scatters from glass to glass by 0.6 to 1.2 V, depending on the layer, so only the mean of many is a prediction. A state's shares are as the DFT code divides it among the atoms, and another division would give other shares.", "zero_of_the_shifts": "The blank only adds HfO₂ to HfO₂, which should shift nothing, yet its vacuum step lies 0.26 ± 0.05 V from that of the stack with no layer, for an unknown cause. So the zero of these shifts is unsure by about that much, and those from the blank were mostly more negative than the measured ones. This layer's mean shift is negative from the blank and positive from the stack with no layer, so the calculation doesn't show which way it moves a threshold.", "threshold_shift_of_all_cells_V": {"mean": -0.181, "standard_error": 0.074, "cells": 128, "mean_from_the_stack_with_no_layer": 0.084}, "r2SCAN": {"vacuum_step_hafnia_less_silica_eV": -1.486, "slab_gap_eV": 3.544, "highest_filled_state_shares": {"Si": 0.03, "O": 0.95, "Hf": 0.0, "Ac": 0.01, "Nb": 0.0}, "lowest_empty_state_shares": {"Si": 0.0, "O": 0.32, "Hf": 0.06, "Ac": 0.0, "Nb": 0.62}, "threshold_shift_V": -0.023, "largest_force_left_eV_per_angstrom": 0.1, "dopants": {"Ac": {"effective_coordination_number": 5.69, "oxygen_bond_angstrom": 2.535, "share_of_its_oxygens_on_Si": 0.42, "share_of_its_oxygens_on_Hf": 0.25}, "Nb": {"effective_coordination_number": 4.55, "oxygen_bond_angstrom": 1.907, "share_of_its_oxygens_on_Si": 0.21, "share_of_its_oxygens_on_Hf": 0.62}}, "Si_O_Si_bridges": 44, "oxygens_on_one_Si": 8, "O_O_bonds": 0}, "structure_from_the_learned_potentials": {"cell_angstrom": [10.5, 10.5, 30.0], "elements": "Si O O O O O O Si O Si O O Si O Si Si O O O O O O O Si O Si Si Si O Si O O Si O Si O O O Si Si O O O O O O Si Si O O O O O O Si Si O O O O O Si Si O O O O Si O Si O Si O Hf Hf O Hf Hf Hf O O Hf Hf O O Hf Hf O Hf O O O O O O O Hf O Hf Hf O O O Hf O O O O O O Hf O O Hf O O O Hf O O O Hf O O O Hf O Hf O O O O O O O Hf Hf O Hf Hf O O O O O O Ac O O O O O O O O O O O Nb Nb Nb O Nb O O Nb O O Ac Nb", "tags": "00010101010100010110011010101001110000010110100111100011001011001011111012222121222122121121212221111221221122111111122222211221112121211221211111111111111111111111111111", "positions_angstrom": [[4.192, 7.309, 6.272], [10.113, 2.678, 6.948], [5.676, 0.878, 5.15], [3.721, 5.452, 12.613], [7.445, 2.252, 6.655], [4.225, 7.895, 12.184], [2.158, 2.069, 6.426], [5.663, 8.403, 11.644], [2.629, 6.923, 6.044], [0.383, 2.19, 12.123], [1.363, 6.406, 8.372], [2.264, 6.676, 10.829], [7.486, 5.762, 8.606], [6.693, 7.176, 8.493], [5.198, 10.013, 5.969], [8.7, 0.26, 9.736], [8.448, 8.192, 6.405], [7.555, 5.34, 10.156], [10.154, 10.435, 10.282], [10.499, 6.681, 6.004], [5.989, 3.708, 5.282], [3.463, 2.454, 10.752], [0.29, 8.04, 10.121], [3.377, 1.341, 7.222], [10.208, 0.984, 12.903], [1.363, 6.176, 6.744], [9.636, 10.102, 13.494], [5.959, 2.256, 6.032], [6.41, 1.89, 12.732], [1.162, 3.162, 7.108], [6.44, 9.789, 6.99], [8.809, 5.735, 12.436], [0.961, 6.608, 9.898], [7.718, 0.456, 10.998], [8.837, 1.728, 7.252], [5.156, 6.067, 5.912], [8.263, 9.516, 8.808], [6.666, 4.734, 7.652], [5.213, 7.354, 9.11], [10.156, 4.969, 11.984], [4.788, 8.552, 5.366], [1.702, 2.475, 13.069], [4.695, 6.218, 10.159], [4.737, 2.256, 7.132], [5.832, 9.865, 12.368], [1.644, 3.34, 8.663], [6.424, 5.077, 6.058], [7.08, 0.454, 12.459], [7.245, 6.244, 16.012], [2.831, 10.376, 15.6], [9.806, 3.381, 12.047], [8.926, 6.031, 7.923], [8.643, 1.626, 8.86], [3.774, 10.405, 6.638], [5.896, 3.353, 13.313], [7.351, 5.724, 11.73], [4.245, 7.67, 7.869], [7.83, 5.786, 5.557], [5.417, 8.686, 10.064], [1.404, 4.589, 6.421], [0.959, 5.118, 12.938], [0.453, 9.304, 11.12], [8.938, 6.659, 6.412], [8.978, 0.225, 6.64], [10.028, 8.942, 12.445], [2.813, 1.052, 8.719], [0.038, 5.41, 10.471], [2.27, 2.25, 9.712], [0.976, 1.95, 10.656], [3.702, 6.532, 11.45], [6.781, 7.257, 11.905], [8.029, 9.513, 7.198], [5.672, 6.853, 18.747], [9.589, 1.544, 24.424], [4.341, 9.377, 23.323], [0.842, 7.938, 24.847], [6.09, 1.542, 24.424], [4.584, 10.373, 16.618], [9.589, 6.793, 24.423], [4.313, 9.642, 21.219], [2.591, 8.261, 23.03], [7.839, 9.38, 23.326], [2.59, 6.79, 24.42], [2.548, 7.098, 19.186], [0.837, 5.498, 24.789], [0.84, 4.127, 23.321], [9.544, 5.789, 20.673], [7.835, 5.5, 24.796], [2.611, 0.521, 20.751], [0.814, 9.699, 21.187], [7.841, 2.692, 24.85], [6.104, 9.501, 19.343], [6.09, 3.013, 23.034], [1.008, 8.537, 17.425], [7.841, 7.941, 24.85], [4.339, 7.938, 24.848], [7.839, 4.13, 23.324], [2.481, 4.321, 15.209], [7.934, 8.483, 19.5], [6.061, 0.44, 20.764], [7.874, 9.728, 21.229], [2.59, 3.01, 23.029], [4.338, 2.689, 24.848], [4.278, 8.323, 19.543], [7.835, 0.251, 24.798], [9.578, 0.291, 22.839], [4.483, 3.828, 17.244], [7.72, 6.919, 20.769], [0.842, 2.689, 24.848], [2.586, 0.286, 22.838], [2.611, 5.755, 20.751], [7.88, 5.257, 18.525], [2.579, 9.635, 19.356], [4.159, 3.086, 19.178], [0.838, 1.727, 21.162], [4.494, 6.449, 15.944], [2.404, 4.397, 19.122], [0.841, 9.377, 23.322], [9.589, 8.265, 23.035], [6.085, 0.29, 22.838], [0.837, 0.248, 24.791], [4.34, 4.128, 23.321], [2.587, 5.536, 22.837], [2.342, 1.913, 19.151], [6.05, 3.791, 19.478], [6.09, 6.79, 24.423], [6.084, 5.539, 22.837], [6.081, 5.577, 20.52], [9.668, 7.147, 19.069], [0.796, 6.902, 20.975], [4.34, 0.247, 24.794], [7.67, 1.622, 20.405], [6.091, 8.263, 23.035], [4.417, 1.618, 20.652], [9.578, 5.54, 22.837], [8.092, 3.289, 19.179], [9.543, 0.568, 20.734], [9.59, 3.014, 23.035], [2.59, 1.541, 24.421], [0.853, 8.411, 19.542], [4.34, 5.496, 24.793], [9.601, 9.668, 19.316], [7.968, 4.376, 21.11], [0.912, 4.356, 21.234], [4.163, 8.586, 17.525], [8.041, 10.368, 13.605], [2.292, 5.994, 16.891], [4.197, 4.342, 21.048], [10.277, 5.936, 16.522], [6.382, 3.65, 14.819], [10.274, 9.811, 14.941], [4.954, 1.401, 17.944], [1.939, 7.643, 15.0], [4.409, 6.832, 20.948], [1.887, 9.83, 11.593], [4.283, 3.077, 13.344], [9.844, 1.972, 19.179], [7.435, 2.66, 17.363], [0.876, 3.051, 19.763], [1.382, 9.142, 15.741], [5.787, 7.408, 16.703], [5.885, 9.066, 15.807], [8.673, 6.365, 17.246], [7.851, 8.13, 17.529], [5.307, 1.303, 15.376], [2.585, 4.19, 13.467], [6.41, 4.569, 12.37], [10.016, 4.374, 19.212], [3.528, 0.791, 12.403], [5.817, 2.769, 16.447]]}, "structure_after_r2SCAN": {"cell_angstrom": [10.5, 10.5, 30.0], "elements": "Si O O O O O O Si O Si O O Si O Si Si O O O O O O O Si O Si Si Si O Si O O Si O Si O O O Si Si O O O O O O Si Si O O O O O O Si Si O O O O O Si Si O O O O Si O Si O Si O Hf Hf O Hf Hf Hf O O Hf Hf O O Hf Hf O Hf O O O O O O O Hf O Hf Hf O O O Hf O O O O O O Hf O O Hf O O O Hf O O O Hf O O O Hf O Hf O O O O O O O Hf Hf O Hf Hf O O O O O O Ac O O O O O O O O O O O Nb Nb Nb O Nb O O Nb O O Ac Nb", "tags": "00010101010100010110011010101001110000010110100111100011001011001011111012222121222122121121212221111221221122111111122222211221112121211221211111111111111111111111111111", "positions_angstrom": [[4.192, 7.309, 6.272], [10.113, 2.678, 6.948], [5.676, 0.878, 5.15], [3.714, 5.424, 12.591], [7.445, 2.252, 6.655], [4.239, 7.873, 12.189], [2.158, 2.069, 6.426], [5.68, 8.374, 11.652], [2.629, 6.923, 6.044], [0.415, 2.159, 12.126], [1.363, 6.406, 8.372], [2.262, 6.689, 10.826], [7.486, 5.762, 8.606], [6.693, 7.176, 8.493], [5.198, 10.013, 5.969], [8.704, 0.259, 9.738], [8.448, 8.192, 6.405], [7.547, 5.324, 10.154], [10.159, 10.43, 10.276], [10.499, 6.681, 6.004], [5.989, 3.708, 5.282], [3.482, 2.538, 10.727], [0.255, 8.019, 10.128], [3.377, 1.341, 7.222], [10.211, 0.97, 12.905], [1.363, 6.176, 6.744], [9.66, 10.089, 13.518], [5.959, 2.256, 6.032], [6.436, 1.861, 12.758], [1.162, 3.162, 7.108], [6.44, 9.789, 6.99], [8.833, 5.7, 12.426], [0.957, 6.603, 9.901], [7.732, 0.443, 11.013], [8.837, 1.728, 7.252], [5.156, 6.067, 5.912], [8.263, 9.516, 8.808], [6.666, 4.734, 7.652], [5.213, 7.354, 9.11], [10.18, 4.933, 11.971], [4.788, 8.552, 5.366], [1.725, 2.446, 13.081], [4.689, 6.214, 10.148], [4.737, 2.256, 7.132], [5.867, 9.829, 12.384], [1.644, 3.34, 8.663], [6.424, 5.077, 6.058], [7.108, 0.426, 12.481], [7.371, 6.136, 16.162], [2.873, 10.343, 15.754], [9.836, 3.345, 12.016], [8.926, 6.031, 7.923], [8.643, 1.626, 8.86], [3.774, 10.405, 6.638], [5.921, 3.322, 13.344], [7.368, 5.692, 11.736], [4.245, 7.67, 7.869], [7.83, 5.786, 5.557], [5.429, 8.676, 10.074], [1.404, 4.589, 6.421], [0.983, 5.075, 12.923], [0.438, 9.287, 11.122], [8.938, 6.659, 6.412], [8.978, 0.225, 6.64], [10.009, 8.937, 12.447], [2.813, 1.052, 8.719], [0.056, 5.384, 10.46], [2.291, 2.265, 9.707], [1.032, 1.901, 10.674], [3.699, 6.52, 11.444], [6.792, 7.224, 11.912], [8.029, 9.513, 7.198], [5.785, 6.779, 18.871], [9.712, 1.482, 24.533], [4.464, 9.315, 23.432], [0.965, 7.876, 24.956], [6.212, 1.48, 24.533], [4.671, 10.319, 16.673], [9.712, 6.731, 24.532], [4.436, 9.574, 21.331], [2.714, 8.198, 23.139], [7.961, 9.318, 23.435], [2.713, 6.728, 24.529], [2.674, 7.032, 19.287], [0.959, 5.435, 24.898], [0.963, 4.064, 23.43], [9.635, 5.718, 20.773], [7.958, 5.438, 24.905], [2.738, 0.45, 20.85], [0.933, 9.629, 21.287], [7.964, 2.63, 24.959], [6.229, 9.438, 19.463], [6.213, 2.95, 23.143], [1.099, 8.473, 17.514], [7.964, 7.879, 24.959], [4.462, 7.876, 24.958], [7.961, 4.068, 23.433], [2.515, 4.3, 15.224], [8.05, 8.42, 19.606], [6.185, 0.367, 20.88], [8.003, 9.662, 21.341], [2.713, 2.948, 23.138], [4.46, 2.627, 24.957], [4.405, 8.248, 19.654], [7.958, 0.188, 24.907], [9.701, 0.229, 22.948], [4.602, 3.771, 17.333], [7.832, 6.866, 20.896], [0.965, 2.626, 24.957], [2.708, 0.224, 22.947], [2.734, 5.678, 20.846], [7.973, 5.212, 18.728], [2.7, 9.562, 19.464], [4.272, 3.015, 19.252], [0.957, 1.658, 21.28], [4.658, 6.38, 16.024], [2.506, 4.326, 19.211], [0.963, 9.314, 23.431], [9.711, 8.202, 23.144], [6.208, 0.227, 22.947], [0.959, 0.185, 24.9], [4.462, 4.065, 23.43], [2.709, 5.474, 22.946], [2.456, 1.837, 19.27], [6.161, 3.7, 19.603], [6.213, 6.728, 24.532], [6.207, 5.477, 22.946], [6.21, 5.516, 20.598], [9.759, 7.092, 19.181], [0.904, 6.821, 21.057], [4.463, 0.185, 24.903], [7.786, 1.552, 20.508], [6.214, 8.201, 23.144], [4.548, 1.535, 20.715], [9.7, 5.478, 22.946], [8.192, 3.208, 19.272], [9.663, 0.498, 20.838], [9.712, 2.952, 23.144], [2.713, 1.479, 24.53], [0.973, 8.338, 19.636], [4.462, 5.434, 24.902], [9.714, 9.608, 19.418], [8.084, 4.303, 21.228], [1.038, 4.276, 21.342], [4.327, 8.538, 17.64], [8.063, 10.357, 13.641], [2.42, 5.971, 16.958], [4.3, 4.267, 21.143], [10.377, 5.861, 16.649], [6.412, 3.597, 14.86], [10.336, 9.793, 14.951], [5.038, 1.338, 17.994], [2.005, 7.664, 15.062], [4.526, 6.762, 21.065], [1.88, 9.789, 11.593], [4.312, 3.05, 13.372], [9.959, 1.9, 19.299], [7.529, 2.63, 17.44], [0.99, 2.982, 19.878], [1.415, 9.129, 15.827], [5.922, 7.367, 16.784], [5.968, 8.997, 15.843], [8.787, 6.276, 17.389], [7.931, 8.051, 17.635], [5.419, 1.228, 15.435], [2.607, 4.159, 13.479], [6.436, 4.541, 12.401], [10.121, 4.302, 19.324], [3.574, 0.772, 12.333], [5.915, 2.711, 16.501]]}, "run_times": ["melt and quench of 2 cells with the learned potential PET-MAD, 64 runs (170 atoms): 3,037 to 6,193 s each on 4 vCPUs (AMD EPYC, Intel Xeon).", "r²SCAN relaxation, 128 runs (170 atoms): 350 to 2,711 s each on 16 vCPUs (AMD EPYC, Intel Xeon).", "HSE06 single point, 4 runs (170 atoms): 1,071 to 3,193 s each on 16 vCPUs (AMD EPYC, Intel Xeon)."]}